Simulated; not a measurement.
{"formula": "Gd3In", "space_group": "Pm-3m", "property": "relaxed structure and formation energy", "method": {"name": "r²SCAN", "program": "dft", "known_error": "On alloys and other crystals with few anions or none in our tests, it missed measured formation enthalpies by 0.05 eV per atom and volumes by 1.5% on average. Its competing phases and elements may have used any of our builds. Put on one zero, their energies agreed within 0.13 meV per atom in nine of ten, but about one magnetic run in fifty ended in another state."}, "notes": ["A learned potential took the relaxation's first steps, and DFT finished it. No distortion of lower symmetry was looked for, except any that an order of spins or orbitals brings, so the crystal may be unstable against one.", "The hull is built from a list of measured and predicted phases of these elements, in the same method. Most of those were relaxed by a learned potential and then loosely by DFT, which in a few left the potential's cell as it was.", "The states at the Fermi level are averaged over about 0.1 eV.", "The formation energy is relative to ferromagnetic hcp Gd and tetragonal In.", "The relaxed crystal is itself among the listed phases, one from the Materials Project.", "r²SCAN can choose the wrong magnetic order in a metal."], "caution": "Some of these results are doubtful; see the notes after them.", "structure": {"cell": {"a": 4.887}, "sites": [["Gd", "3c", 0, 0.5, 0.5], ["In", "1a", 0, 0, 0]], "relaxed_in": "r²SCAN", "before_relaxation": {"source": "a calculated one from the Materials Project", "space_group": "Pm-3m", "cell": {"a": 4.89}, "sites": [["Gd", "3c", 0, 0.5, 0.5], ["In", "1a", 0, 0, 0]]}}, "values": {"formation_energy_eV_per_atom": -0.379, "energy_above_hull_meV_per_atom": 0, "cohesive_energy_eV_per_atom": 4.0, "band_gap_eV": 0.0, "states_at_fermi_level_per_eV_per_atom": 0.73, "unenhanced_sommerfeld_coefficient_mJ_per_K2_per_mol_of_atoms": 1.73, "density_g_per_cm3": 8.35, "volume_Å3_per_atom": 29.18, "magnetic_order": "ferromagnetic", "kind_of_order_is_decided_in_this_method": true, "net_moment_μB_per_formula_unit": 23.31, "dimensions_of_bonding": 3, "is_polar": false, "nearest_neighbours_Å": {"Gd–Gd": 3.46, "Gd–In": 3.46}, "neighbours": {"Gd": "8 Gd at 3.46 Å and 4 In at 3.46 Å [cuboctahedron]", "In": "12 Gd at 3.46 Å [cuboctahedron]"}, "lowest_mixture_of_other_formulas": [{"formula": "Gd2In", "space_group": "P6_3/mmc", "share_of_atoms": 0.75, "formation_energy_eV_per_atom": -0.482, "structure_is_from": "the Materials Project"}, {"formula": "Gd", "share_of_atoms": 0.25}], "energy_above_that_mixture_meV_per_atom": -18}, "notes_on_the_results": {"notes": ["Learned potentials relaxed some other structures of this formula and put them higher, and DFT didn't calculate them, so one may still be lower. The nearest is in space group P6_3/mmc, and is estimated to lie about 30 meV per atom higher."]}, "run_times": {"relaxation_and_ground_state": ["The learned potential PET-OMat, first guess at the structure, which DFT may not use (4 atoms): 6 s on 4 vCPUs (AMD EPYC).", "r²SCAN single point, 10 runs (spin-polarised): from 7 s (4 atoms, 432 k-points, light settings) to 89 s (8 atoms, 1,024 k-points) on 4 vCPUs, summing to 6.0 min.", "r²SCAN relaxation, 4 runs (spin-polarised): from 12 s (4 atoms, 500 k-points, 4 steps) to 2.0 min (16 atoms, 108 k-points, 5 steps) on 4 vCPUs (Intel Xeon), summing to 3.9 min.", "r²SCAN single point with band energies (4 atoms, 2,048 k-points, bands at 85 k-points, spin-polarised): 30 s on 4 vCPUs (Intel Xeon 6975P-C).", "Together these used 42 vCPU-minutes."]}}